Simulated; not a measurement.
{"formula": "Ba2TbInSe5", "space_group": "Cmc2_1", "property": "Bader charges", "method": {"name": "r²SCAN+rVV10, with Bader's analysis of the density", "program": "our DFT code", "known_error": "In our tests on ten compounds of lanthanides with 4f in the core, our DFT code's charge on the lanthanide was 0.03 to 0.08 e higher than VASP's, and no other element's differed by more."}, "notes": ["Sites are numbered by element in the order of the structure's list, and are given only where an element's atoms differ by 0.05 e or more.", "A Bader charge is not an oxidation state: in a salt it's usually smaller, and in an alloy it also counts how the atoms share the space.", "Our own script averages the atoms' charges, and gives any maximum of the density on a bond between two like atoms of a non-metal or metalloid to those atoms.", "The remaining notes are on the crystal's structure and ground state.", "Tb is calculated as trivalent, with its 4f electrons held in the core, so their moment and levels are left out. Its PAW file is pslibrary's, regenerated with an added f projector that was set by agreement with VASP.", "The gap in r²SCAN+rVV10 is typically 20 to 30% too narrow, by our tests."], "structure": {"cell": {"a": 4.272, "b": 18.821, "c": 13.315}, "sites": [["Ba", "4a", 0, 0.1171, 0], ["Ba", "4a", 0, 0.1323, 0.3682], ["Tb", "4a", 0, 0.2109, 0.6644], ["In", "4a", 0, 0.4481, 0.2446], ["Se", "4a", 0, 0.0497, 0.6312], ["Se", "4a", 0, 0.291, 0.0239], ["Se", "4a", 0, 0.313, 0.3135], ["Se", "4a", 0, 0.357, 0.6815], ["Se", "4a", 0, 0.4949, 0.9162]], "relaxed_in": "r²SCAN+rVV10", "starting_structure": "a calculated one from the Open Quantum Materials Database"}, "values": {"mean_charges_e": {"Ba": 1.46, "Tb": 1.87, "In": 1.1, "Se": -1.18}, "charges_of_unlike_sites_e": {"Se1": -0.92, "Se2": -1.31, "Se3": -1.24, "Se4": -1.34, "Se5": -1.08}, "mean_basin_volumes_Å3": {"Ba": 26.9, "Tb": 17.2, "In": 20.0, "Se": 35.3}}, "ground_state": {"method": "r²SCAN+rVV10", "program": "our DFT code", "energy_above_hull_meV_per_atom": 0, "magnetic_order_without_4f_moments": "none"}, "run_times": {"this_property": ["Our DFT code, r²SCAN+rVV10 single point with Bader charges (18 atoms, 80 k-points): 41 s on 16 vCPUs (AMD EPYC)."]}}